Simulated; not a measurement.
{"formula": "C10H9Cl4N3Pt", "space_group": "P2_1/m", "property": "spin–orbit splittings at the band edges", "method": {"name": "r²SCAN with spin–orbit coupling", "program": "dft", "known_error": "In our tests on 11 semiconductors with no atom heavier than tellurium, r²SCAN's split-off energies were typically 5% under the measured ones (in Carrier and Wei, arXiv:cond-mat/0403409), while its gaps are usually too narrow, and its spin splittings have had only one test against measurement (Sakano et al., arXiv:1205.3005)."}, "notes": ["The bands, and so the gap, were made self-consistent with spin–orbit coupling, with no atom moved.", "The crystal has an inversion, which with time reversal keeps every level twofold, so no band's spins are split.", "Coordinates of k are in the reciprocal axes of the conventional cell."], "caution": "The crystal's structure or ground state is in some doubt; see the notes after the results.", "values": {"r²SCAN_gap_without_the_coupling_eV": 1.45, "r²SCAN_gap_with_the_coupling_eV": 1.5, "valence_top_at": "zone-boundary point k = (0.5, 0, 0)", "conduction_bottom_at": "near k = (0.42, 0, −0.42)", "valence_spin_splitting_meV": 0, "valence_spin_splitting_coefficient_α_eV_Å": 0, "conduction_spin_splitting_meV": 0, "conduction_spin_splitting_coefficient_α_eV_Å": 0}, "structure": {"cell": {"a": 6.574, "b": 13.95, "c": 7.612, "beta": 114.47}, "sites": [["Pt", "2e", 0.0195, 0.25, 0.3183], ["C", "4f", 0.1766, 0.1617, 0.0424], ["C", "4f", 0.2296, 0.0639, 0.3068], ["C", "4f", 0.2292, 0.0852, 0.9503], ["C", "4f", 0.2834, 0.5023, 0.0412], ["C", "4f", 0.292, 0.5125, 0.2263], ["N", "2e", 0.1373, 0.25, 0.9551], ["N", "4f", 0.1648, 0.1484, 0.2131], ["H", "2e", 0.1468, 0.25, 0.825], ["H", "4f", 0.2209, 0.0593, 0.4452], ["H", "4f", 0.2274, 0.0971, 0.809], ["H", "4f", 0.3201, 0.5625, 0.9693], ["H", "4f", 0.3378, 0.5798, 0.3039], ["Cl", "2e", 0.3377, 0.25, 0.6078], ["Cl", "2e", 0.7007, 0.25, 0.0287], ["Cl", "4f", 0.1492, 0.6341, 0.5667]], "relaxed_in": "r²SCAN+rVV10", "starting_structure": "a measured one from the Crystallography Open Database"}, "ground_state": {"method": "r²SCAN+rVV10", "program": "dft", "energy_above_hull_meV_per_atom": 223, "magnetic_order": "none"}, "notes_on_the_results": {"notes": ["Without the coupling, neither edge is a threefold level that lies clear of the other bands, so no split-off energy is given.", "The remaining notes are on the crystal's structure and ground state.", "In our tests on crystals of molecules, so narrow a gap in r²SCAN+rVV10 was typically 25 to 40% narrower than HSE06's."]}, "run_times": {"this_property": ["r²SCAN single point, 2 runs (54 atoms): 14 s (18 k-points) and 27 s (60 k-points) on 16 vCPUs (Intel Xeon).", "r²SCAN single point with band energies, 2 runs (54 atoms, 18 k-points): 29 s (bands at 20 k-points) and 35 s (bands at 56 k-points) on 16 vCPUs (Intel Xeon).", "r²SCAN+SOC single point with band energies (54 atoms, 18 k-points, with a search for the band edges over many further k-points): 57 s on 16 vCPUs (Intel Xeon).", "Together these used 43 vCPU-minutes."]}}